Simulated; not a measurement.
{"formula": "Sr6PN2", "space_group": "R-3", "property": "Bader charges", "method": {"name": "r²SCAN+rVV10, with Bader's analysis of the density", "program": "our DFT code", "known_error": "In our tests on over 100 crystals, our DFT code's and VASP's mean charges of an element differed by 0.01 e in the median, and by about 0.3 e at most, in perchlorates, where our DFT code's match a calculation with all the electrons."}, "notes": ["A Bader charge is not an oxidation state: in a salt it's usually smaller, and in an alloy it also counts how the atoms share the space.", "Our own script averages the atoms' charges, and gives any maximum of the density on a bond between two like atoms of a non-metal or metalloid to those atoms.", "Electrons between the atoms, as in an electride, count as an atom's unless the density has a maximum there."], "caution": "The crystal's structure or ground state is in some doubt; see the notes after the results.", "values": {"mean_charges_e": {"Sr": 1.22, "P": -2.29, "N": -2.05}, "mean_basin_volumes_Å3": {"Sr": 27.2, "P": 56.7, "N": 24.5}, "electrons_outside_the_atoms_per_formula_unit": 0.92}, "structure": {"cell": {"a": 6.859, "c": 21.617}, "sites": [["Sr", "18f", 0.011, 0.3739, 0.5681], ["P", "3a", 0, 0, 0], ["N", "6c", 0, 0, 0.1749]], "relaxed_in": "r²SCAN+rVV10", "starting_structure": "a calculated one from the Alexandria database"}, "ground_state": {"method": "r²SCAN+rVV10", "program": "our DFT code", "energy_above_hull_meV_per_atom": 122, "magnetic_order": "none", "kind_of_order_is_decided_in_this_method": false}, "notes_on_the_results": {"notes": ["The density has maxima away from the nuclei, whose 0.92 electrons per formula unit belong to no atom.", "The basins leave out 8% of the cell, where the density is under 0.001 electrons per bohr³ or belongs to no atom.", "The remaining notes are on the crystal's structure and ground state.", "A rougher run with a net moment of 1 μB held in the primitive cell lay 5.4 meV per atom lower, so a state with moments probably lies lower."]}, "run_times": {"this_property": ["Our DFT code, r²SCAN+rVV10 single point with Bader charges (9 atoms, 7×7×7 k-mesh): 20 s on 16 vCPUs (Intel Xeon)."]}}